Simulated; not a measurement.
{"formula": "BaIr2GaAs", "space_group": "I4mm", "property": "orbital make-up of the electronic states", "method": {"name": "r²SCAN, with Löwdin's projections of the states", "program": "our DFT code", "known_error": "In our tests on 61 crystals, our DFT code and VASP agreed within 0.05 eV on a centre and 1 point on a share nine times in ten, but another choice of orbitals often changes a share by 10 to 60% of itself, and typically moves a centre by 0.1 eV, or by 0.3 for an early metal's d and 0.7 for a metal's p."}, "notes": ["Our DFT code projects the states on free atoms' orbitals, made orthogonal by Löwdin's method, and our own script averages over energy, so counts and shares are approximate.", "A shell's centre is the mean energy of the middle 80% of its filled states, over all its element's atoms, and its marks are the means around their 10% and 90% points. Its count includes its share of the bonds, so a formally empty shell has one too.", "Energies are from the Fermi level, and states are counted down to −12 eV, or −17 for Ba 5p, Ga 4s, Ga 4p, As 4s and As 4p. A shell may have gaps between its marks, so its centre is a mean and needn't be a level. Weight in a distant band can pull a mark far out, and the centre too.", "Densities of states are of both spins, and are converged to about 5%, except beside narrow peaks and in dips. Those at the Fermi level are averaged over about 0.1 eV, so beside a steep edge they take in its tail.", "The rest of the states lies in shells that aren't named, such as most elements' outer s, or in no orbital, as between the atoms. Most metals' empty p shells aren't projected on, so their neighbours' counts and shares take in part of that weight.", "The empty d shell of Ba is projected on for the shares, and not for the counts.", "The d shell of Ba is wide enough to take in part of the neighbours' states, so its weight at the Fermi level can be too high.", "These states are calculated without spin–orbit coupling, which would split Ba 5p and Ir 5d."], "values": {"filled_shells": {"Ba 5p": {"electrons_per_atom": 6.0, "centre_eV": -13.83, "lower_mark_eV": -14.3, "upper_mark_eV": -12.7}, "Ir 5d": {"electrons_per_atom": 8.0, "centre_eV": -2.99, "lower_mark_eV": -5.5, "upper_mark_eV": -1.3}, "Ga 4s": {"electrons_per_atom": 1.4, "centre_eV": -6.64, "lower_mark_eV": -8.3, "upper_mark_eV": -1.4}, "Ga 4p": {"electrons_per_atom": 2.4, "centre_eV": -3.17, "lower_mark_eV": -7.7, "upper_mark_eV": -0.9}, "As 4s": {"electrons_per_atom": 1.7, "centre_eV": -12.09, "lower_mark_eV": -13.8, "upper_mark_eV": -6.0}, "As 4p": {"electrons_per_atom": 3.7, "centre_eV": -4.63, "lower_mark_eV": -6.6, "upper_mark_eV": -1.5}}, "states_at_the_fermi_level_per_eV_per_atom": 0.21, "mean_states_per_eV_per_atom_in_ranges_from_the_fermi_level": {"−1.5 to 0 eV": 0.48, "−0.3 to 0 eV": 0.23, "0 to 0.3 eV": 0.21, "0 to 1.5 eV": 0.56}, "shares_at_the_fermi_level_percent": {"Ir 5d": 41, "As 4p": 16, "Ba 5d": 12, "Ga 4p": 12, "Ga 4s": 6, "As 4s": 2, "the rest": 10}, "states_at_the_fermi_level_per_eV_per_atom_of_its_element": {"Ba 5d": 0.13, "Ir 5d": 0.21, "Ga 4s": 0.06, "Ga 4p": 0.13, "As 4s": 0.022, "As 4p": 0.17}}, "structure": {"cell": {"a": 4.199, "c": 12.071}, "sites": [["Ba", "2a", 0, 0, 0], ["Ir", "4b", 0, 0.5, 0.241], ["Ga", "2a", 0, 0, 0.3492], ["As", "2a", 0, 0, 0.6393]], "relaxed_in": "r²SCAN", "starting_structure": "a calculated one from the Open Quantum Materials Database"}, "ground_state": {"method": "r²SCAN", "program": "our DFT code", "energy_above_hull_meV_per_atom": 14, "magnetic_order": "none"}, "notes_on_the_results": {"notes": ["Within 1.5 eV of the Fermi level the density of states, per eV and atom and averaged over about 0.1 eV, is highest (1.10) at +1.25 eV. Within 1.5 eV of the Fermi level it is lowest (0.21) at +0.05 eV."]}, "run_times": {"this_property": ["Our DFT code, r²SCAN single point with density of states, 2 runs (5 atoms, 9×9×9 k-mesh, 17×17×17 k-mesh for the density of states): 21 to 22 s each on 16 vCPUs (AMD EPYC).", "Of these, the runs added for the analysis of the shells (methods run: r²SCAN) used 5.9 vCPU-minutes.", "Of these, the runs added for the analysis of the Fermi level (methods run: r²SCAN) used 5.6 vCPU-minutes.", "A calculation may also rest on runs that weren't added for it."]}}